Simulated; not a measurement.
{"formula": "BaNiF5", "space_group": "P2_12_12_1", "property": "electronic permittivity and Born charges", "method": {"name": "HSE06 perturbation theory, with the ions held, on the structure from r²SCAN+U (U = 2.4 eV on Ni), in its magnetic order", "program": "dft", "known_error": "In our tests of HSE06 on 15 magnetic insulators, beside four in which it gave no value or didn't finish, the electronic permittivity was typically 6% from the measured one, and no crystal's mean error was much over 10%, except in two compounds of Eu, whose values were 20 and 51% too high."}, "notes": ["The indices and the reflectance, at normal incidence, hold well below the gap and above the vibrations, and the polarisability is by Clausius and Mossotti's relation. A single permittivity is a mean over directions, and the single index and the reflectance follow from the mean electronic permittivity. The principal indices are listed lowest first, and the birefringence is their spread.", "Tensors have x along a and y in the plane of a and b, and a Born tensor is that of the atom at its site's listed position, with a row for each direction of the field. An element's sites are numbered in the structure's order.", "The structure's stability wasn't tested in HSE06.", "The remaining notes are on the crystal's structure and ground state.", "In our tests on five chlorides and bromides, the gap in r²SCAN with a U was up to 1.5 eV too narrow. We have tested no fluoride, whose gap may be several eV too narrow.", "r²SCAN+U can choose the wrong magnetic order, or give one to a crystal that really has none."], "caution": "Some of these results are doubtful; see the notes after them.", "structure": {"cell": {"a": 4.801, "b": 5.72, "c": 13.809}, "sites": [["Ba", "4a", 0.2295, 0.1433, 0.1599], ["Ni", "4a", 0.1562, 0.1313, 0.4166], ["F", "4a", 0.0055, 0.8983, 0.4859], ["F", "4a", 0.0451, 0.8737, -0.0009], ["F", "4a", 0.1402, 0.6343, 0.1645], ["F", "4a", 0.1892, 0.1038, 0.8269], ["F", "4a", 0.208, 0.6298, 0.844]], "relaxed_in": "r²SCAN+U (U = 2.4 eV on Ni)", "starting_structure": "a guess, made by putting other elements into another crystal's structure, and relaxing or resizing it with learned potentials"}, "values": {"electronic_permittivity": 2.67, "refractive_index": 1.63, "principal_refractive_indices": [1.62, 1.623, 1.655], "birefringence": 0.035, "reflectance_below_the_gap": 0.058, "electronic_polarisability_Å3_per_formula_unit": 8.08, "electronic_permittivity_tensor": [[2.63, 0, 0], [0, 2.62, 0], [0, 0, 2.74]], "born_charges_e": [{"site": "Ba", "mean": 2.75, "tensor": [[2.58, -0.1, 0.02], [-0.08, 2.79, -0.07], [-0.07, 0.04, 2.88]]}, {"site": "Ni", "mean": 2.55, "tensor": [[2.52, -0.21, -0.07], [0.08, 2.43, 0.06], [0.14, -0.03, 2.69]]}, {"site": "F1", "mean": -0.99, "tensor": [[-0.69, -0.27, 0.05], [-0.3, -1.19, 0.25], [-0.01, 0.25, -1.07]]}, {"site": "F2", "mean": -1.03, "tensor": [[-1.24, -0.21, 0.66], [-0.3, -0.7, 0.27], [0.6, 0.18, -1.16]]}, {"site": "F3", "mean": -0.99, "tensor": [[-1.04, -0.06, -0.28], [-0.03, -0.89, 0.08], [-0.4, 0.07, -1.05]]}, {"site": "F4", "mean": -1.23, "tensor": [[-1.21, 0.29, -0.12], [0.35, -1.25, 0.19], [-0.13, 0.18, -1.23]]}, {"site": "F5", "mean": -1.06, "tensor": [[-0.93, -0.24, -0.24], [-0.27, -1.19, -0.29], [-0.24, -0.34, -1.06]]}]}, "ground_state": {"method": "r²SCAN+U", "program": "dft", "energy_above_hull_meV_per_atom": 0, "magnetic_order": "ferromagnetic"}, "notes_on_the_results": {"notes": ["Where the gap without exact exchange is narrow or closed, as it is here, HSE06's electronic permittivity can be far off."]}, "run_times": {"this_property": ["HSE06 single point (28 atoms, 24 k-points, spin-polarised): 13 min on 16 vCPUs (AMD EPYC).", "HSE06 DFPT permittivity and Born charges with their ground state (28 atoms, 24 k-points, further k-points of its own for the field's response, spin-polarised): 8.7 min on 32 vCPUs (AMD EPYC).", "Together these used 8.1 vCPU-hours."]}}